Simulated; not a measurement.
{"formula": "Hf3Pd12Cu", "space_group": "P4/mmm", "property": "optical response and colour of a metal", "method": {"name": "r²SCAN", "program": "dft", "known_error": "In our tests on 21 metals, its reflectance near 633 nm missed the measured one by 4 percentage points in the median, but by 19 to 28 in copper, TiN and AuAl₂, and in an earlier test by 38 in VN."}, "notes": ["The spectrum is that of independent particles, without local fields or spin–orbit coupling. The free electrons' damping isn't calculated, but taken as 0.1 eV. The transitions between bands are smeared by 0.1 eV, and their lifetimes, which would smooth peaks and dips, are left out.", "A reflectance is a flat surface's at normal incidence, and the colour is that of its mirror reflection in daylight. They and ε are means over polarisations. The film is free-standing and has that mean ε, and the sunlight is AM1.5G. The sphere is far smaller than the wavelength, and a value for a range is a mean over photon energy.", "The lowest plasmon is taken as the first energy at which ε₁ rises through zero with an ε₂ under 2, or under 5 if that zero is sharp. The strongest peak of energy loss can lie far higher. Over 8 eV ε₁ often grazes zero, so the plasmon can be many eV wide, and another zero could have counted. Its energy hasn't been tested against measurement."], "values": {"unscreened_plasma_energy_of_free_electrons_eV": 3.58, "least_unscreened_plasma_energy_over_polarisations_eV": 2.64, "polarisation_of_plasmon_and_onset": "across c", "lowest_plasmon_eV": 9.49, "interband_onset_eV": null, "reflectance_percent": {"450 nm": 62, "550 nm": 59, "633 nm": 54, "650 nm": 53}, "permittivity_at_633_nm": {"ε1": 23, "ε2": 28}, "interband_ε2": {"0.5 eV": 28, "0.75 eV": 29, "1 eV": 18, "1.25 eV": 13, "1.5 eV": 16, "2 eV": 30, "3 eV": 19, "5 eV": 7.4}, "colour_CIELAB": {"L*": 81, "a*": -2, "b*": -3, "C*": 4}, "sunlight_absorbed_by_an_opaque_piece_percent": 46, "daylight_through_a_10_nm_film_percent": 11, "width_of_hyperbolic_range_eV": 0.0, "absorption_of_a_small_sphere_in_water_um2_per_um3": {"400 to 700 nm": 8.6, "700 to 1350 nm": 4.0}, "mean_interband_ε2_from_800_to_2500_nm": 20}, "structure": {"cell": {"a": 3.959, "c": 15.749}, "sites": [["Hf", "1a", 0, 0, 0], ["Hf", "2g", 0, 0, 0.2581], ["Pd", "1c", 0.5, 0.5, 0], ["Pd", "1d", 0.5, 0.5, 0.5], ["Pd", "2h", 0.5, 0.5, 0.2517], ["Pd", "4i", 0, 0.5, 0.126], ["Pd", "4i", 0, 0.5, 0.378], ["Cu", "1b", 0, 0, 0.5]], "relaxed_in": "r²SCAN", "starting_structure": "a guess, made by putting other elements into another crystal's structure, and relaxing or resizing it with learned potentials"}, "ground_state": {"method": "r²SCAN", "program": "dft", "energy_above_hull_meV_per_atom": 9, "magnetic_order": "none"}, "notes_on_the_results": {"notes": ["The free electrons' plasma energy is 3.58 eV (4.0 across c and 2.6 along c). The plasmon is given for light polarised across c, where the crystal conducts best. That polarisation's ε₁ first rises through zero at 0.81 eV, but with an ε₂ of 20 that is too damped to count as a plasmon. The lowest zero that is sharp, or has little loss, is the plasmon at 9.49 eV.", "Up to 8 eV, the mean ε₂ of the transitions between bands has a local peak of 36 at 2.4 eV. For light polarised across c, the ε₂ of the transitions between bands is already over 1 at 0.3 eV, the lowest energy that is looked at, so no onset is given. A clear window, in which it stays under 1 just above the plasmon, is looked for only where the plasmon lies under 5 eV.", "At 633 nm, depending on the polarisation, it reflects 53% across c and 57% along c, a contrast of 3 points by the unrounded values.", "Between 0.5 and 5 eV, a small sphere of it in water absorbs with its most prominent peak at 1.12 eV, where its cross-section for each volume is 5.1 μm² per μm³ and ε is 5.6 + 16i for the polarisation that absorbs most. By 5 eV that cross-section has risen further, to 70. The sphere's plasmon needs ε₁ near −3.5 and a small ε₂.", "From 0.39 eV to 0.75 eV, ε₁ is negative for one polarisation and positive for another, and that is the widest of several such stretches. But to count as hyperbolic it has to be larger in size than ε₂ in both, and no such range is 0.05 eV wide. Within that stretch it comes nearest at 0.56 eV, where ε is −32 + 28i across c and 25 + 44i along c."]}, "run_times": {"this_property": ["r²SCAN single point with independent-particle optics (16 atoms, 256 k-points, 128-point k-mesh for the optics, 308 bands, k·p interpolation between the k-points): 7.0 min on 4 vCPUs (Intel Xeon)."]}}